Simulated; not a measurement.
{"formula": "Sr3CuAu3", "space_group": "C2/m", "property": "Mössbauer parameters", "of": {"nucleus": "197Au"}, "method": {"name": "r²SCAN", "program": "dft", "known_error": "Those of linear gold(I) were 11 to 38% too small, and those of square-planar gold(III) up to 1.9 mm/s off, most of all where the measured one is near zero."}, "notes": ["Spin–orbit coupling is left out, which can move the gradients at and beside Au. In our tests it moved some heavy elements' by next to nothing, and Bi's in Bi₂Se₃ by over half.", "Where the asymmetry is near 1, the signs and Vzz's axis say little.", "The line was fitted to shifts from −1.47 to +2.45 mm/s, so one outside that range may be further off."], "caution": "Some of these results are doubtful; see the notes after them.", "values": {"sites": {"Au1": {"isomer_shift_mm_per_s": null, "quadrupole_splitting_mm_per_s": 2.58, "Vzz_1e21_V_per_m2": 24.3, "asymmetry": 0.08, "Vzz_axis": "at 86° to its shortest bond (to Cu)"}, "Au2": {"isomer_shift_mm_per_s": null, "quadrupole_splitting_mm_per_s": -1.92, "Vzz_1e21_V_per_m2": -16.3, "asymmetry": 0.84, "Vzz_axis": "at 12° to its shortest bond (to Cu)"}, "Au3": {"isomer_shift_mm_per_s": null, "quadrupole_splitting_mm_per_s": 1.19, "Vzz_1e21_V_per_m2": 10.1, "asymmetry": 0.84, "Vzz_axis": "along b"}}}, "structure": {"cell": {"a": 11.455, "b": 4.388, "c": 16.068, "beta": 109.97}, "sites": [["Sr", "4i", 0.0309, 0, 0.2694], ["Sr", "4i", 0.1752, 0, 0.5793], ["Sr", "4i", 0.3302, 0, 0.9014], ["Cu", "4i", 0.3864, 0, 0.1241], ["Au", "4i", 0.0665, 0, 0.9404], ["Au", "4i", 0.3158, 0, 0.2621], ["Au", "4i", 0.4591, 0, 0.5774]], "relaxed_in": "r²SCAN", "starting_structure": "a calculated one from the Alexandria database"}, "ground_state": {"method": "r²SCAN", "program": "dft", "energy_above_hull_meV_per_atom": 40, "magnetic_order": "none"}, "notes_on_the_results": {"notes": ["The parameters are for atoms at rest. Velocities are for the γ ray of 77.3 keV. The splitting has the sign of eQVzz, for the ground level's tabulated quadrupole moment Q of +547 mb (Stone, IAEA, INDC(NDS)-0833, 2021). A site's number counts its element's sites in the structure's order.", "At Au1 the isomer shift comes out as +6.16 mm/s.", "At Au2 the isomer shift comes out as +6.35 mm/s.", "At Au3 the isomer shift comes out as +6.60 mm/s.", "At Au3, a coarser mesh of k-points changes the quadrupole splitting by 0.05 mm/s.", "By Löwdin's projections in the DFT code, Au1's d orbitals hold 9.72 electrons, and dxy + dx²−y² − (dxz + dyz)/2 − dz² is −0.01, with z along the axis of Vzz; Au2's d orbitals hold 9.72 electrons, and dxy + dx²−y² − (dxz + dyz)/2 − dz² is +0.01, with z along the axis of Vzz; Au3's d orbitals hold 9.71 electrons, and dxy + dx²−y² − (dxz + dyz)/2 − dz² is 0.00, with z along the axis of Vzz. These counts move charge from anions to cations, so they compare only between sites with like neighbours, and to about 0.03 electron. A positive imbalance makes Vzz more positive, but uneven p orbitals, which aren't counted, often outweigh it.", "The isomer shift is against a source in Pt, from the density at the nucleus by a straight line that is fitted to the measured shifts of 12 sites. It misses those by nearly a fifth of their range, so the shift isn't given as a value."]}, "run_times": {"this_property": ["r²SCAN single point with electric field gradients (14 atoms, 540 k-points): 97 s on 16 vCPUs (Intel Xeon).", "r²SCAN single point with electric field gradients on a coarser k-mesh as a check (14 atoms, 225 k-points): 65 s on 4 vCPUs (Intel Xeon).", "r²SCAN single point (14 atoms, 225 k-points): 38 s on 16 vCPUs (Intel Xeon).", "Together these used 40 vCPU-minutes."]}}